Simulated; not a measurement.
{"formula": "AgCuCdGeSe4", "space_group": "I-4", "property": "effective masses", "method": {"name": "r²SCAN+rVV10 without spin–orbit coupling or phonons, as the bare bands' conductivity masses, averaged over each edge's carriers at 300 K", "program": "The DFT code and BoltzTraP2 26.3.1"}, "notes": ["A carrier's mass is the harmonic mean over directions.", "The distance to the next band is the least at one k-point, among the states within 0.1 eV of the edge.", "A density-of-states mass gives the effective density of states at 300 K, and can lie under the conductivity mass where a band isn't parabolic.", "Spin–orbit coupling splits a degenerate valence top, and can make the holes' density-of-states mass lighter.", "The remaining notes are on the crystal's structure and ground state.", "r²SCAN+rVV10 puts Cu's and Ag's filled d levels too high, so such a compound's gap is typically 0.6 to 1.1 eV too narrow, and can close."], "caution": "Some of these results are doubtful; see the notes after them.", "values": {"electron_mass_mₑ": 0.051, "electron_masses_by_direction_mₑ": {"in the ab plane": 0.048, "along c": 0.057}, "electron_density_of_states_mass_mₑ": 0.04, "effective_density_of_conduction_states_at_300_K_per_cm3": 2e+17, "conduction_bottom_at": "Γ", "distance_to_the_next_conduction_band_eV": 1.87, "hole_mass_mₑ": 0.67, "hole_masses_by_direction_mₑ": {"in the ab plane": 0.68, "along c": 0.64}, "hole_density_of_states_mass_mₑ": 1.3, "effective_density_of_valence_states_at_300_K_per_cm3": 3.9e+19, "valence_top_at": "Γ", "distance_to_the_next_valence_band_eV": 0.0}, "structure": {"cell": {"a": 5.861, "c": 11.313}, "sites": [["Ag", "2a", 0, 0, 0], ["Cu", "2b", 0, 0, 0.5], ["Cd", "2c", 0, 0.5, 0.25], ["Ge", "2d", 0, 0.5, 0.75], ["Se", "8g", 0.2133, 0.2544, 0.6222]], "relaxed_in": "r²SCAN+rVV10", "starting_structure": "a calculated one from the Open Quantum Materials Database"}, "ground_state": {"method": "r²SCAN+rVV10", "program": "dft", "energy_above_hull_meV_per_atom": 13, "magnetic_order": "none"}, "notes_on_the_results": {"notes": ["Two bands meet at the valence top.", "The gap of these bands, 0.13 eV, is well under HSE06's with spin–orbit coupling, 0.73, so a light band's mass is probably too light."], "on_the_method": {"known_error": "These bands' gap is far from HSE06's, which our tests don't cover, and a light band's mass can then be off by a factor of two or more."}}, "run_times": {"this_property": ["r²SCAN+rVV10 single point with band energies, 2 runs (8 atoms, 128 k-points): 31 s (bands at 1 k-point) and 60 s (bands at 39 k-points) on 4 vCPUs.", "r²SCAN+rVV10 single point with band energies, 5 runs (8 atoms, 128 k-points): from 13 s (bands at 191 k-points) to 35 s (bands at 320 k-points) on 16 vCPUs (AMD EPYC), summing to 95 s.", "BoltzTraP2, band interpolation and Boltzmann transport (8 atoms, 4 bands, 723 irreducible k-points): 25 s on 4 vCPUs (AMD EPYC).", "Together these used 33 vCPU-minutes."]}}